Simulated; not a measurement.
{"formula": "CdF2", "space_group": "Fm-3m", "property": "lattice thermal conductivity", "of": {"temperature_K": 300}, "method": {"name": "the phonons' Boltzmann equation with three-phonon, four-phonon and isotope scattering, and wave-like tunnelling between branches, on forces from r²SCAN", "program": "Our DFT code, phono3py 4.13 and FourPhonon 1.3, with our own scripts for the force constants", "known_error": "In our test of r²SCAN near 300 K on 7 crystals with such strongly damped phonons, it was typically a factor of 1.4 from the measured value, and mostly too low."}, "notes": ["The conductivity is a mean over directions, for the perfect lattice as it is at 0 K, whether or not that survives to this temperature.", "The force constants were fitted to the forces in 70 randomly displaced supercells, with Born charges found by perturbation theory in our DFT code with r²SCAN.", "The strongest bonds set the cubic forces' share, which says little of a loosely held atom.", "The carriers' medians are weighted by the heat that each mode carries, and that of the free path needn't be the product of the other two. These medians follow whichever modes still carry the heat, so more scattering can raise them.", "Branches are counted from the lowest at each wavevector.", "The phonons' mesh has 4,913 wavevectors, and a listed mode's share of the heat is that of all its equivalent wavevectors together. The modes nearest Γ also stand for the longer waves that the mesh misses, so their shares, and those of the lowest frequencies, depend on the mesh.", "Tunnelling between branches is in the conductivity, and is left out of the shares of the heat and of the medians.", "The grains' walls are taken to scatter every phonon.", "Wavevectors q are in the reciprocal axes of the conventional cell.", "The remaining notes are on the crystal's structure and ground state.", "The gap of a halide in r²SCAN is typically 25 to 35% too narrow, by our tests."], "caution": "Some of these results are doubtful; see the notes after them.", "structure": {"cell": {"a": 5.389}, "sites": [["Cd", "4a", 0, 0, 0], ["F", "8c", 0.25, 0.25, 0.25]], "relaxed_in": "r²SCAN", "starting_structure": "a measured one from the Crystallography Open Database"}, "values": {"conductivity_W_per_m_K": 4.5, "isotopically_pure_conductivity_W_per_m_K": 4.5, "conductivity_in_100_nm_grains_W_per_m_K": 4.0, "frequency_below_which_heat_is_carried_in_100_nm_grains_cm-1": {"50%": 109, "90%": 271}, "percent_of_heat_by_the_lowest_three_branches_in_100_nm_grains": 65, "lattice_thermal_diffusivity_mm2_per_s": 1.6, "isochoric_heat_capacity_MJ_per_m3_K": 2.84, "heat_carriers": {"median_free_path_nm": 3.4, "median_speed_km_per_s": 2.8, "median_lifetime_ps": 1.5, "percent_of_heat_capacity_that_carries_half_the_heat": 7.5}, "frequency_below_which_heat_is_carried_cm-1": {"50%": 99, "90%": 262}, "percent_of_heat_by_frequency_cm-1": {"0 to 50": 23, "50 to 100": 27, "100 to 150": 16, "150 to 200": 11, "200 to 250": 11, "250 to 300": 8, "over 300": 5}, "percent_of_heat_by_branch": {"1": 17, "2": 27, "3": 25, "4": 5, "5": 9, "6": 11, "7 to 9": 6}, "modes_that_carry_the_most_heat": [{"branch": 3, "at": "q = (1/17, 1/17, 1/17)", "equivalent_wavevectors": 8, "frequency_cm-1": 30, "speed_km_per_s": 4.7, "lifetime_ps": 19, "percent_of_heat": 3.3}, {"branch": 2, "at": "q = (1/17, 1/17, 1/17)", "equivalent_wavevectors": 8, "frequency_cm-1": 17, "speed_km_per_s": 2.7, "lifetime_ps": 41, "percent_of_heat": 2.3}, {"branch": 1, "at": "q = (1/17, 1/17, 1/17)", "equivalent_wavevectors": 8, "frequency_cm-1": 17, "speed_km_per_s": 2.7, "lifetime_ps": 41, "percent_of_heat": 2.3}, {"branch": 3, "at": "q = (3/17, 1/17, 1/17)", "equivalent_wavevectors": 24, "frequency_cm-1": 61, "speed_km_per_s": 4.9, "lifetime_ps": 5.1, "percent_of_heat": 2.1}, {"branch": 2, "at": "q = (3/17, 1/17, 1/17)", "equivalent_wavevectors": 24, "frequency_cm-1": 29, "speed_km_per_s": 2.8, "lifetime_ps": 13, "percent_of_heat": 1.7}, {"branch": 3, "at": "q = (2/17, 0, 0)", "equivalent_wavevectors": 6, "frequency_cm-1": 39, "speed_km_per_s": 5.3, "lifetime_ps": 10.0, "percent_of_heat": 1.5}, {"branch": 3, "at": "q = (2/17, 2/17, 0)", "equivalent_wavevectors": 12, "frequency_cm-1": 50, "speed_km_per_s": 4.7, "lifetime_ps": 7.6, "percent_of_heat": 1.5}, {"branch": 2, "at": "q = (2/17, 2/17, 0)", "equivalent_wavevectors": 12, "frequency_cm-1": 31, "speed_km_per_s": 2.8, "lifetime_ps": 20, "percent_of_heat": 1.5}], "heat_capacity_weighted_anharmonic_linewidth_percent_of_frequency": 7.2, "cubic_forces_at_classical_thermal_displacements_percent_of_harmonic": 22, "four_phonon_percent_of_heat_carrying_phonons_scattering": 9, "tunnelling_percent_of_conductivity": 9}, "measured": ["The measured thermal conductivity of the lattice is 4.4 W/(m K), at 300 K, by steady-state longitudinal heat flow, on a single crystal (Popov et al., 2010).", "Defects scatter too, so a real sample's value tends to lie below a perfect crystal's.", "Measured: thermal conductivity 4.3 W/(m K) (300 K)."], "ground_state": {"method": "r²SCAN", "program": "our DFT code", "energy_above_hull_meV_per_atom": 0, "magnetic_order": "none"}, "notes_on_the_results": {"notes": ["The conductivity would be 9% higher without four-phonon scattering, and 2% lower in the relaxation-time approximation.", "Our own correction for the longest sound waves, which phono3py's mesh samples poorly, gives 5% of the conductivity.", "Tunnelling isn't calculated again for the mean values without four-phonon scattering, with one isotope of each element and in grains, but is held at 0.41 W/(m K).", "By the fitted force constants, the lowest optical mode at Γ is 225 cm⁻¹, with 75% of its kinetic energy on F and 25% on Cd; and the lowest mode of the waves that double the cell, at L, is 88 cm⁻¹, moving the atoms mostly across the wavevector, with 92% of its kinetic energy on Cd.", "At 300 K its phonons are strongly damped. Heat then also shifts their frequencies, which is left out, and can change the value by a third or more.", "A separate calculation of its harmonic spectrum, by frozen waves, found no imaginary mode at its own wavevectors.", "The remaining notes are on the crystal's structure and ground state.", "Only estimates put some other structures of this formula higher, so one may still be lower. They rest on stored DFT results in our DFT code's r²SCAN+rVV10 and VASP's r²SCAN+D4, shifted by a fit to the scale of our DFT code's r²SCAN. Only the shift depends on structures that a learned potential relaxed."]}, "run_times": {"this_property": ["Drawing of randomly displaced supercells: 1 s on 4 vCPUs (AMD EPYC).", "Our DFT code, r²SCAN single point, 74 runs: from 6 s (18 atoms, 2×2×2 k-mesh) to 27 s (30 atoms, 24 k-points) on 4 vCPUs (AMD EPYC), summing to 14 min.", "Our DFT code, r²SCAN DFPT permittivity and Born charges with their ground state (3 atoms, 6×6×6 k-mesh, further k-points of its own for the field's response): 8 s on 4 vCPUs (AMD EPYC).", "phono3py and FourPhonon, phonon Boltzmann transport with three-phonon scattering and randomly sampled four-phonon processes, after a fit of force constants to given forces (3 atoms, 4,913 three-phonon q-points): 67 s on 16 vCPUs (Intel Xeon).", "Together these used 74 vCPU-minutes."]}}